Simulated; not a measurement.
{"formula": "GaCrV2O6", "space_group": "R3", "property": "spontaneous polarisation and its reversal", "method": {"name": "r²SCAN+U (U = 1 eV on Cr and 1 eV on V), by the Berry phase along a path from a relaxed non-polar structure, at 0 K", "program": "The DFT code, with our own scripts for that structure, the path, the branch and the barrier", "known_error": "In our tests on 22 ferroelectric phases, the polarisation at 0 K was typically 28% from the one measured at finite temperature and usually too high, by half or more in all five with barriers under 5 meV per atom. At worst it was 6.6 times the measured one in SrBi₂Ta₂O₉ and 3.5 times in Sn₂P₂S₆, or 1.9 and 2.3 times other published values, which we took up only after seeing those misses. No measurement tests the barrier or the field."}, "notes": ["The polarisation by this route is the change from the reference, a non-polar structure halfway to the reversed crystal, on the one branch that the Berry phase follows over 7 points of a path from there to the crystal, which are interpolated and not relaxed. It is the charge that this route carries, and one that moves other atoms, or turns whole molecules, can give another size or the opposite sign.", "The shifts of the crystal's sites run from the reference to the crystal, and are measured from the mean of the O atoms.", "The reference is the top of the path. Another route could be easier.", "References were sought only in the crystal's primitive cell. An antipolar order that needs a larger cell wasn't tried, and could lie far lower, even below the crystal.", "The remaining notes are on the crystal's structure and ground state.", "In our tests on oxides, the gap in r²SCAN with a U missed measured ones by 0.5 eV on average, and was about as often too wide as too narrow.", "r²SCAN+U can choose the wrong magnetic order, or give one to a crystal that really has none."], "caution": "Some of these results are doubtful; see the notes after them.", "structure": {"cell": {"a": 5.023, "c": 13.663}, "sites": [["Ga", "3a", 0, 0, 0], ["Cr", "3a", 0, 0, 0.4925], ["V", "3a", 0, 0, 0.2905], ["V", "3a", 0, 0, 0.7952], ["O", "9b", 0.0315, 0.3586, 0.061], ["O", "9b", 0.032, 0.6729, 0.5616]], "relaxed_in": "r²SCAN+U (U = 1 eV on Cr and 1 eV on V)", "starting_structure": "a calculated one from the Alexandria database"}, "values": {"spontaneous_polarisation_μC_per_cm2": null, "switching_barrier_upper_bound_meV_per_atom": 239, "polar_well_depth_upper_bound_meV_per_atom": null, "ideal_switching_field_upper_bound_MV_per_cm": null, "polarisation_by_this_route_μC_per_cm2": 107, "its_components_along_the_axes_μC_per_cm2": {"c": -107}, "quanta_between_branches_μC_per_cm2": {"c": 220}, "shifts_along_the_polarisation_Å": {"Ga": 0.84, "Cr": 0.94, "V1": 0.31, "V2": 0.2, "O1": 0.0, "O2": 0.0}, "reference_band_gap_eV": 0.76, "reference_energy_above_the_crystal_meV_per_atom": null, "reference_structure": {"space_group": "R32", "cell": {"a": 5.123, "c": 13.904}, "sites": [["Ga", "3a", 0, 0, 0], ["Cr", "3b", 0, 0, 0.5], ["V", "6c", 0, 0, 0.2516], ["O", "9d", 0.3525, 0, 0], ["O", "9e", 0.6436, 0, 0.5]]}}, "ground_state": {"method": "r²SCAN+U", "program": "dft", "energy_above_hull_meV_per_atom": 32, "magnetic_order": "ferrimagnetic"}, "notes_on_the_results": {"notes": ["Those differ slightly, which adds to the error of any difference between the runs, and can by itself fail a check.", "The polarisation is given as this route's and not as the crystal's, since another route gives a different one, and might be the easier if the paths were relaxed.", "Relaxed with its symmetry held, the reference came out 239 meV per atom above the crystal. It is given with its own axes, origin and order of sites.", "The ideal field, which is too unsure to be given as a value, came out as 53.6 MV/cm, from the path's steepest slope of the energy against the polarisation, with the whole crystal turning over at once. Real crystals switch at far lower fields, by moving the walls between domains, if they don't break down first.", "The path has a gap at every point that was calculated.", "Another reference, in space group R-3, lies 71.5 meV per atom above the crystal, so the polar well is at most that deep. Its unrelaxed path's barrier is 240 meV per atom. By that route the polarisation would be 113 μC/cm² along +c, since other atoms end in other places, and so more or less charge is carried across the crystal.", "With a U this crystal's electrons have several states, which weren't searched again in the reference. That could therefore lie lower, so its energy, the well's depth and the field aren't given as values. Where a reference slides back into the crystal, it is relaxed again from a symmetric filling of the orbitals, which can leave it tens of meV per atom too high.", "The remaining notes are on the crystal's structure and ground state.", "In rougher runs, whose k-points may differ, another magnetic order lies only 2.0 meV per Cr or V atom above the one that is given, and has a gap in r²SCAN+U that is about 0.4 eV wider."]}, "run_times": {"this_property": ["r²SCAN+U relaxation, 2 runs (10 atoms, spin-polarised): 8 s (6×6×6 k-mesh, 2 steps) and 13 s (98 k-points, 9 steps) on 16 vCPUs (AMD EPYC).", "r²SCAN+U relaxation (10 atoms, 108 k-points, spin-polarised, 6 steps): 41 s on 4 vCPUs (Intel Xeon).", "r²SCAN+U single point (10 atoms, 432 k-points, spin-polarised): 11 s on 16 vCPUs (Intel Xeon).", "r²SCAN+U single point (10 atoms, 432 k-points, spin-polarised): 80 s on 4 vCPUs (Intel Xeon).", "r²SCAN+U single point with band energies, 4 runs (10 atoms, 432 k-points, spin-polarised): from 19 s (bands at 92 k-points) to 43 s (bands at 249 k-points) on 16 vCPUs (Intel Xeon), summing to 1.8 min.", "r²SCAN+U single point with band energies (10 atoms, 432 k-points, bands at 10 k-points, spin-polarised): 75 s on 4 vCPUs (Intel Xeon).", "r²SCAN+U single point with Berry-phase polarisation, 14 runs (10 atoms, 7×7×7 k-mesh, spin-polarised): 31 to 58 s each on 4 vCPUs (Intel Xeon), summing to 12 min.", "r²SCAN+U single point with Berry-phase polarisation, 4 runs (10 atoms, 7×7×7 k-mesh, spin-polarised): 1.7 to 2.5 min each on 4 vCPUs (Intel Xeon), summing to 8.6 min.", "Together these used 2.2 vCPU-hours."]}}